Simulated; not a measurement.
{"series": "Core levels after a step on hydroxylated monoclinic HfO₂(-111), with 2.3 terminal OH and 2.3 bridging OH per nm²: Hf(NEtMe)₄ loses one NEtMe after another, the first as it arrives from the gas", "what_changes": "the number of ligands already lost", "about": "These values are gathered from the members' own records, and the series may have further members that aren't given here. A pair of members is compared in the methods that have both. The methods disagree on it if two put it in opposite orders, each by more than any stated margin, and it's otherwise too close to tell if one is within that margin. Signs are counted likewise. A percentage is null where the mean size is within the margin. Agreement between methods doesn't show that they're right.", "quantities": [{"quantity": "Hf 4f7/2 binding energy from the clean face's vacuum level, in eV", "methods_and_checks": ["Plane-wave PAW DFT in VASP 6.6.1, as the difference of total energies with and without a core hole, corrected on a surface for the hole's periodic images. Each functional takes the same structure, which r²SCAN+rVV10 in our DFT code relaxed, mostly from a learned potential's proposal. Each element's binding energies are tied to one measured line, so the functionals' agreement on their size shows little, and it's their changes between members that test them. The runs have a frozen core, and on our test molecules r²SCAN's 2p shifts of Al, Si, P and S were on average 6 to 7% larger than all-electron PySCF's, by up to 0.6 eV, and some metals' were off by as large a share or more. A small shift whose initial- and final-state parts nearly cancel can be off by a larger one. A member with unlike atoms of an element gives the sort that its note names. Unless the quantity names an element, that atom can be of another element from one member to the next, as the one that binds comes first. Outside metals each face has its own zero, its vacuum level, so a change of binding energy between faces includes that of their potentials, and spectra wouldn't show it as it stands. Members can differ in their site and coverage, and their own records have the known errors."], "members": [{"member": "0", "note": "4f7/2 of Hf in C9H24HfN3, bonded to 3 N, and to 2 O of the surface; its sort is unchecked against measurements", "r²SCAN": 20.63, "HSE06": 20.62, "PBEsol": 20.32}, {"member": "1", "note": "4f7/2 of Hf in C6H16HfN2, bonded to 2 N, and to 3 O of the surface; its sort is unchecked against measurements", "r²SCAN": 20.57, "HSE06": 20.55, "PBEsol": 20.26}, {"member": "2", "note": "4f7/2 of Hf in C3H8HfN, bonded to N, and to 3 O of the surface; its sort is unchecked against measurements", "r²SCAN": 20.86, "HSE06": 20.87, "PBEsol": 20.55}], "agreement": {"margin": 0.1, "all methods": {"on_each_member's_sign": {"agree": 3, "disagree": 0}, "on_each_pair's_order": {"agree": 2, "disagree": 0, "too_close_to_tell": 1}}, "HSE06 against r²SCAN": {"on_each_member's_sign": {"agree": 3, "disagree": 0}, "on_each_pair's_order": {"agree": 2, "disagree": 0, "too_close_to_tell": 1}, "mean_difference": -0.00667, "mean_absolute_difference_as_percent_of_the_mean_size": 0.1, "mean_absolute_difference_in_changes_between_members_as_percent_of_their_mean_size": 10.3}, "PBEsol against r²SCAN": {"on_each_member's_sign": {"agree": 3, "disagree": 0}, "on_each_pair's_order": {"agree": 2, "disagree": 0, "too_close_to_tell": 1}, "mean_difference": -0.31, "mean_absolute_difference_as_percent_of_the_mean_size": 1.5, "mean_absolute_difference_in_changes_between_members_as_percent_of_their_mean_size": 0.0}}}, {"quantity": "N 1s binding energy from the clean face's vacuum level, in eV", "methods_and_checks": ["Plane-wave PAW DFT in VASP 6.6.1, as the difference of total energies with and without a core hole, corrected on a surface for the hole's periodic images. Each functional takes the same structure, which r²SCAN+rVV10 in our DFT code relaxed, mostly from a learned potential's proposal. Each element's binding energies are tied to one measured line, so the functionals' agreement on their size shows little, and it's their changes between members that test them. The runs have a frozen core, and on our test molecules r²SCAN's 2p shifts of Al, Si, P and S were on average 6 to 7% larger than all-electron PySCF's, by up to 0.6 eV, and some metals' were off by as large a share or more. A small shift whose initial- and final-state parts nearly cancel can be off by a larger one. A member with unlike atoms of an element gives the sort that its note names. Unless the quantity names an element, that atom can be of another element from one member to the next, as the one that binds comes first. Outside metals each face has its own zero, its vacuum level, so a change of binding energy between faces includes that of their potentials, and spectra wouldn't show it as it stands. Members can differ in their site and coverage, and their own records have the known errors."], "members": [{"member": "0", "note": "1s of N in C9H24HfN3, bonded to 2 C and Hf, and to Hf of the surface; its sort is unchecked against measurements", "r²SCAN": 402.98, "HSE06": 403.08, "PBEsol": 403.12}, {"member": "1", "note": "1s of N in C6H16HfN2, bonded to 2 C and Hf, and to Hf of the surface; its sort is unchecked against measurements", "r²SCAN": 402.52, "HSE06": 402.63, "PBEsol": 402.69}, {"member": "2", "note": "1s of N in C3H8HfN, bonded to 2 C and Hf; its sort is unchecked against measurements", "r²SCAN": 402.84, "HSE06": 402.91, "PBEsol": 402.96}], "agreement": {"margin": 0.1, "all methods": {"on_each_member's_sign": {"agree": 3, "disagree": 0}, "on_each_pair's_order": {"agree": 3, "disagree": 0}}, "HSE06 against r²SCAN": {"on_each_member's_sign": {"agree": 3, "disagree": 0}, "on_each_pair's_order": {"agree": 3, "disagree": 0}, "mean_difference": 0.0933, "mean_absolute_difference_as_percent_of_the_mean_size": 0.0, "mean_absolute_difference_in_changes_between_members_as_percent_of_their_mean_size": 8.7}, "PBEsol against r²SCAN": {"on_each_member's_sign": {"agree": 3, "disagree": 0}, "on_each_pair's_order": {"agree": 3, "disagree": 0}, "mean_difference": 0.143, "mean_absolute_difference_as_percent_of_the_mean_size": 0.0, "mean_absolute_difference_in_changes_between_members_as_percent_of_their_mean_size": 10.9}}}, {"quantity": "C 1s binding energy from the clean face's vacuum level, in eV", "methods_and_checks": ["Plane-wave PAW DFT in VASP 6.6.1, as the difference of total energies with and without a core hole, corrected on a surface for the hole's periodic images. Each functional takes the same structure, which r²SCAN+rVV10 in our DFT code relaxed, mostly from a learned potential's proposal. Each element's binding energies are tied to one measured line, so the functionals' agreement on their size shows little, and it's their changes between members that test them. The runs have a frozen core, and on our test molecules r²SCAN's 2p shifts of Al, Si, P and S were on average 6 to 7% larger than all-electron PySCF's, by up to 0.6 eV, and some metals' were off by as large a share or more. A small shift whose initial- and final-state parts nearly cancel can be off by a larger one. A member with unlike atoms of an element gives the sort that its note names. Unless the quantity names an element, that atom can be of another element from one member to the next, as the one that binds comes first. Outside metals each face has its own zero, its vacuum level, so a change of binding energy between faces includes that of their potentials, and spectra wouldn't show it as it stands. Members can differ in their site and coverage, and their own records have the known errors."], "members": [{"member": "0", "note": "1s of C in C9H24HfN3, bonded to 3 H and N; its sort is unchecked against measurements", "r²SCAN": 290.67, "HSE06": 290.71, "PBEsol": 290.64}, {"member": "1", "note": "1s of C in C6H16HfN2, bonded to 3 H and N; the mean of 1 at 289.78 and 1 at 290.59 in r²SCAN; its sort is unchecked against measurements", "r²SCAN": 290.19, "HSE06": 290.22, "PBEsol": 290.15}, {"member": "2", "note": "1s of C in C3H8HfN, bonded to 2 H, N and C; its sort is unchecked against measurements", "r²SCAN": 290.84, "HSE06": 290.9, "PBEsol": 290.8}], "agreement": {"margin": 0.1, "all methods": {"on_each_member's_sign": {"agree": 3, "disagree": 0}, "on_each_pair's_order": {"agree": 3, "disagree": 0}}, "HSE06 against r²SCAN": {"on_each_member's_sign": {"agree": 3, "disagree": 0}, "on_each_pair's_order": {"agree": 3, "disagree": 0}, "mean_difference": 0.0433, "mean_absolute_difference_as_percent_of_the_mean_size": 0.0, "mean_absolute_difference_in_changes_between_members_as_percent_of_their_mean_size": 4.6}, "PBEsol against r²SCAN": {"on_each_member's_sign": {"agree": 3, "disagree": 0}, "on_each_pair's_order": {"agree": 3, "disagree": 0}, "mean_difference": -0.0367, "mean_absolute_difference_as_percent_of_the_mean_size": 0.0, "mean_absolute_difference_in_changes_between_members_as_percent_of_their_mean_size": 1.5}}}, {"quantity": "shift from the substrate's own line, of a surface atom that the species has changed, in eV", "methods_and_checks": ["Plane-wave PAW DFT in VASP 6.6.1, as the difference of total energies with and without a core hole, corrected on a surface for the hole's periodic images. Each functional takes the same structure, which r²SCAN+rVV10 in our DFT code relaxed, mostly from a learned potential's proposal. Each element's binding energies are tied to one measured line, so the functionals' agreement on their size shows little, and it's their changes between members that test them. The runs have a frozen core, and on our test molecules r²SCAN's 2p shifts of Al, Si, P and S were on average 6 to 7% larger than all-electron PySCF's, by up to 0.6 eV, and some metals' were off by as large a share or more. A small shift whose initial- and final-state parts nearly cancel can be off by a larger one. A member with unlike atoms of an element gives the sort that its note names. Unless the quantity names an element, that atom can be of another element from one member to the next, as the one that binds comes first. Outside metals each face has its own zero, its vacuum level, so a change of binding energy between faces includes that of their potentials, and spectra wouldn't show it as it stands. Members can differ in their site and coverage, and their own records have the known errors."], "members": [{"member": "0", "note": "4f7/2 of surface Hf bonded to 6 O, and to N of the species; its sort is unchecked against measurements", "r²SCAN": -0.04, "HSE06": -0.01, "PBEsol": -0.06}, {"member": "1", "note": "4f7/2 of surface Hf bonded to 6 O, and to N of the species; its sort is unchecked against measurements", "r²SCAN": 0.01, "HSE06": 0.05, "PBEsol": -0.01}, {"member": "2", "note": "1s of surface O bonded to Hf, and to Hf of the species; its sort is unchecked against measurements", "r²SCAN": -0.38, "HSE06": -0.38, "PBEsol": -0.4}], "agreement": {"margin": 0.1, "all methods": {"on_each_member's_sign": {"agree": 1, "disagree": 0, "too_close_to_tell": 2}, "on_each_pair's_order": {"agree": 2, "disagree": 0, "too_close_to_tell": 1}}, "HSE06 against r²SCAN": {"on_each_member's_sign": {"agree": 1, "disagree": 0, "too_close_to_tell": 2}, "on_each_pair's_order": {"agree": 2, "disagree": 0, "too_close_to_tell": 1}, "mean_difference": 0.0233, "mean_absolute_difference_as_percent_of_the_mean_size": 16.3, "mean_absolute_difference_in_changes_between_members_as_percent_of_their_mean_size": 10.3}, "PBEsol against r²SCAN": {"on_each_member's_sign": {"agree": 1, "disagree": 0, "too_close_to_tell": 2}, "on_each_pair's_order": {"agree": 2, "disagree": 0, "too_close_to_tell": 1}, "mean_difference": -0.02, "mean_absolute_difference_as_percent_of_the_mean_size": 14.0, "mean_absolute_difference_in_changes_between_members_as_percent_of_their_mean_size": 0.0}}}]}